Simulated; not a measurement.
{"formula": "AgCu2NbSe4", "space_group": "P-42m", "property": "point defect", "of": {"defect": "Nb on Cu's site"}, "method": {"name": "HSE06 supercell at one k-point, with the atoms held where r²SCAN+rVV10 left them after a search in PBEsol, and corrected for its size", "program": "VASP 6.6.1, with our DFT code for the band gap and the permittivities, and pydefect 0.10.1 for the correction"}, "notes": ["Charges from +4 to −2 were calculated, in a supercell of 48 atoms whose images lie 10.0 Å apart. There, at one mean-value k-point, away from Γ, VASP relaxed 26 defect structures with PBEsol, and then, with r²SCAN+rVV10, the best at each charge that the defect held. A relaxation stops, often at its first step in the second functional, once it is predicted to gain under 4 meV more in the first or 8 meV in the second, and that gain is counted. One that runs out of steps may have up to 50 meV left. The size correction (after Kumagai and Oba) uses a static permittivity of 6.4 to 7.2 by axis.", "VASP then ran HSE06 on five of the defect's structures and on the perfect cell, with the atoms held. Those are the states that were stable in r²SCAN or might become so, with any other spin that lay lowest in PBEsol but that neither of the two could hold, and the hybrid hasn't tested any other charge. The valence-band top is the perfect cell's highest level, moved by r²SCAN's step from its k-point to the true top, and the gap of 2.0 eV is HSE06's by our DFT code.", "Where Nb has a partly filled d or f shell, its levels are less sure, since its structures and spins come from semilocal functionals, and a hybrid too can misplace such a shell.", "Each charge's spin was chosen at a k-point that splits degenerate levels, and in PBEsol unless another came close there, so a higher one may be the true one. Only the nearest neighbours are listed, so longer bonds may be left out.", "The remaining notes are on the crystal's structure and ground state.", "r²SCAN+rVV10 puts Cu's and Ag's filled d levels too high, so such a compound's gap is typically 0.6 to 1.1 eV too narrow, and can close."], "caution": "Some of these results are doubtful; see the notes after them.", "values": {"host_band_gap_eV": 2.02, "stable_charges": [1, 0, -1], "transition_levels": [{"charges": "+1/0", "above_valence_band_eV": 0.75, "below_conduction_band_eV": 1.27}, {"charges": "0/-1", "above_valence_band_eV": 1.8, "below_conduction_band_eV": 0.22}]}, "structure": {"cell": {"a": 5.649, "c": 6.034}, "sites": [["Ag", "1a", 0, 0, 0], ["Cu", "2f", 0.5, 0, 0.5], ["Nb", "1c", 0, 0, 0.5], ["Se", "4n", 0.2566, 0.2566, 0.274]], "relaxed_in": "r²SCAN+rVV10", "starting_structure": "a calculated one, made by putting other elements into a structure from the Materials Project or the Crystallography Open Database and relaxing it with the learned potential PET-OMat"}, "ground_state": {"method": "r²SCAN+rVV10", "program": "our DFT code", "energy_above_hull_meV_per_atom": 0, "magnetic_order": "none"}, "notes_on_the_results": {"notes": ["As the Fermi level rises through the gap, the defect's charge goes from +1 to 0, then −1. (+1/0) lies 0.75 eV above the valence-band top and 1.27 eV below the conduction-band bottom. (0/−1) lies 1.80 eV above the valence-band top and 0.22 eV below the conduction-band bottom.", "Counting from the valence-band top, the study from r²SCAN+rVV10's energies, in the same gap, has (+2/+1) at 0.02 eV; (+1/0) at 0.90 eV; (0/−1) at 1.73 eV.", "At a charge of +1, with one unpaired electron and 82% of the atoms' spin on three Nb, it has 4 Se at 2.52 Å and 2 Nb at 2.91 Å, where Cu had 4 Se at 2.42 Å and 2 Nb at 2.82 Å. At a charge of 0, it has 4 Se at 2.52 Å and 2 Nb at 2.93 Å, where Cu had 4 Se at 2.42 Å and 2 Nb at 2.82 Å. At a charge of −1, with one unpaired electron and 72% of the atoms' spin on one Nb, it has 4 Se at 2.53 Å and 2 Nb at 2.94 Å, where Cu had 4 Se at 2.42 Å and 2 Nb at 2.82 Å.", "In r²SCAN another spin lay about as low at a charge of 0. The hybrid may not have been run with that spin, so such a charge may be more stable than it seems here."], "on_the_method": {"known_error": "This sort of defect wasn't checked systematically, but donors' levels deeper than 0.1 eV were 0.3 eV from measured ones on average, and anion vacancies' 0.5 eV."}}, "run_times": {"this_property": ["Our DFT code, r²SCAN single point, 2 runs (8 atoms): 7 s (48 k-points) and 19 s (192 k-points) on 4 vCPUs (AMD EPYC).", "Our DFT code, r²SCAN single point with band energies, 2 runs (8 atoms, 48 k-points): 14 s (bands at 20 k-points) and 38 s (bands at 41 k-points) on 4 vCPUs.", "Our DFT code, HSE06 single point with band energies (8 atoms, 5×5×5 k-mesh, bands at 7 k-points): 2.3 min on 16 vCPUs (Intel Xeon).", "Our DFT code, r²SCAN single point with band energies (8 atoms, 5×5×5 k-mesh, bands at 4 k-points): 8 s on 4 vCPUs (AMD EPYC).", "Our DFT code, r²SCAN DFPT Γ-point phonons, permittivity and Born charges with their ground state (8 atoms, 5×5×5 k-mesh, further k-points of its own for the field's response): 36 s on 16 vCPUs (Intel Xeon).", "pydefect, finite-size charge corrections, 28 runs: 2 to 3 s each on 4 vCPUs (AMD EPYC), summing to 57 s.", "Its runs, timed or not, include those on the perfect crystal, and the semilocal search for the defect's structures."]}}